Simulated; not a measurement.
{"material": "LaMgSi2", "space_group": "I4_1/amd (141)", "method": "Plane-wave PAW DFT in our DFT code, on a perfect, fully ordered crystal, which may really be disordered, or stable only at another pressure or temperature. The main method, r²SCAN, relaxed it at 0 K within its space group, and searched its primitive cell for a lower electronic or magnetic state. Its Fermi surface is in r²SCAN, PBEsol, LAK (the meta-GGA of Lebeda, Aschebrock and Kümmel), HSE06 and r²SCAN with spin–orbit coupling, all from that structure and any moments, with no further search. Spin–orbit coupling is left out unless it's named. The interpolated bands were cut into sheets at a row of energies, for a thermal mean at 295 K, and Chambers's formula was summed over the electrons' semiclassical orbits on them, without magnetic breakdown. Except in any section on phonons, the scattering isn't calculated. Every state is assumed to have either the same mean free path λ or the same relaxation time, whose size then cancels from the weak-field Hall coefficient. In r²SCAN, PBEsol, LAK, HSE06 and r²SCAN with spin–orbit coupling the sheets are the program's coarser ones, since the run with the usual ones failed. The Hall tensors for assumed scattering in r²SCAN, PBEsol, LAK, HSE06 and r²SCAN with spin–orbit coupling, at 295 K, and any bands' parts of them, come instead from further runs, in which our own code summed the weak-field limit of Chambers's formula over the sheets' triangles, with no orbits. Those sheets were cut at the usual accuracy, though in PBEsol, LAK, HSE06 and r²SCAN with spin–orbit coupling without the program's optional refinement.", "definitions": "The Hall tensor R is that of E = (R B) × J, and is negative for electrons. Its mean is a third of its trace. The Hall density is 1/|eR|, from that mean, and counts the carriers only for a single round pocket. ρλ is the resistivity times an equal path, and its mean is that of the mean conductivity. The Hall mobility is the size of the mean R over the mean resistivity, so in an anisotropic metal it mixes directions. It's left out where the anisotropy is extreme, or puts it above the mobility for every choice of axes. The ballistic conductance is per area of the named plane. x lies along a, y in the plane of a and b, and z at right angles to both.", "tests": "Our tests, as shares of a Hall tensor's largest component (or of 0.5e-10 m³/C, if that is more), for assumed scattering: in the main method, finer meshes and sheets moved about 4,000 metals' tensors at 0 K by a median 0.3%, about one in 100 by over 10%, and the worst by 56%. Our own sum over the triangles stands in for the orbits where the usual sheets failed, where ρλ differs over tenfold between directions, or where the tensors at 0 and 295 K lie very far apart. In PBEsol, VASP with BoltzTraP2 repeated 131 cells of up to 8 atoms within a median 2.5% for equal paths and 5% for equal times, though a tenth were over about 20% off, and the worst 73%. The finer settings moved the mean transverse magnetoresistance at 100 T nm by a median 0.3% of itself and up to 20%, where it's over 0.001%. HSE06's k-mesh is twice as coarse as the others', and neither it nor the phonons' meshes were tested.", "lab_check": "Our Hall coefficients missed their lab check, which was fixed beforehand for equal paths. In 15 nonmagnetic compounds at room temperature, two of them silicides and none an aluminide, the main method's differed from the measured ones by a median 59%, with one sign wrong, and 5 of 14 elements' signs were wrong too. For equal times the compounds' differed by 57%, with no sign wrong. With the phonons' own scattering they differed by 39%, with no sign wrong, in the 14 that gave a value. Most of the measurements are of films or were read off figures, and three doubtful ones were left out. Other studies of three of our worst misses, which we looked for only afterwards, differ from those used by up to tenfold and lie nearer to ours, so these figures may overstate our errors up to twofold.", "doubts": ["Some of these results are doubtful; see the notes after them."], "with_the_phonons'_scattering": "Its phonons weren't calculated, so its stability is unchecked too.", "Hall_coefficient_at_295_K_for_assumed_scattering_1e-10_m3_C": {"r²SCAN": {"equal_mean_free_paths": {"field along a": -2.38, "field along c": -3.14, "mean": -2.63}, "equal_relaxation_times": {"field along a": -3.41, "field along c": -4.44, "mean": -3.75}}, "PBEsol": {"equal_mean_free_paths": {"field along a": -2.0, "field along c": -4.53, "mean": -2.84}, "equal_relaxation_times": {"field along a": -3.81, "field along c": -6.05, "mean": -4.56}}, "LAK": {"equal_mean_free_paths": {"field along a": -2.61, "field along c": -2.95, "mean": -2.72}, "equal_relaxation_times": {"field along a": -3.06, "field along c": -4.25, "mean": -3.46}}, "HSE06": {"equal_mean_free_paths": {"field along a": -2.7, "field along c": -4.23, "mean": -3.21}, "equal_relaxation_times": {"field along a": -3.99, "field along c": -5.08, "mean": -4.35}}, "r²SCAN with spin–orbit coupling": {"equal_mean_free_paths": {"field along a": -2.4, "field along c": -3.12, "mean": -2.64}, "equal_relaxation_times": {"field along a": -3.38, "field along c": -4.4, "mean": -3.72}}}, "its_mean_for_equal_paths": {"sign": "All 5 methods with a value have it negative, though they share that assumption.", "range_across_methods_1e-10_m3_C": 0.58, "as_percent_of_their_mean_size": 21.0}, "from_that_mean": {"r²SCAN": {"sign": "as of electrons", "Hall_density_1e22_per_cm3": 2.37, "Hall_density_per_atom": 0.513, "Hall_mobility_for_each_nm_of_path_cm2_V_s": 0.795}, "PBEsol": {"sign": "as of electrons", "Hall_density_1e22_per_cm3": 2.19, "Hall_density_per_atom": 0.475, "Hall_mobility_for_each_nm_of_path_cm2_V_s": 0.876}, "LAK": {"sign": "as of electrons", "Hall_density_1e22_per_cm3": 2.29, "Hall_density_per_atom": 0.497, "Hall_mobility_for_each_nm_of_path_cm2_V_s": 0.824}, "HSE06": {"sign": "as of electrons", "Hall_density_1e22_per_cm3": 1.95, "Hall_density_per_atom": 0.421, "Hall_mobility_for_each_nm_of_path_cm2_V_s": 0.98}, "r²SCAN with spin–orbit coupling": {"sign": "as of electrons", "Hall_density_1e22_per_cm3": 2.37, "Hall_density_per_atom": 0.513, "Hall_mobility_for_each_nm_of_path_cm2_V_s": 0.794}}, "by_band_in_r²SCAN_for_equal_paths": {"about": "The bands near the Fermi level, upwards in energy, but for those with next to no part. Two that a screw axis sticks together on a face of the zone count as one.", "bands": [{"percent_of_the_conductivity": 1.8, "part_of_the_mean_Hall_coefficient_1e-10_m3_C": 2.43}, {"percent_of_the_conductivity": 49.9, "part_of_the_mean_Hall_coefficient_1e-10_m3_C": 4.16}, {"percent_of_the_conductivity": 48.2, "part_of_the_mean_Hall_coefficient_1e-10_m3_C": -9.1}, {"percent_of_the_conductivity": 0.1, "part_of_the_mean_Hall_coefficient_1e-10_m3_C": -0.119}]}, "magnetoresistance": {"about": "The rise of the resistivity in a field, in % and to no finer than 0.001, for equal paths. It depends only on the field times the path. A mean is over fields and currents along x, y and z. These values have no lab check.", "transverse_mean": {"r²SCAN": {"100 T nm": 3.6, "1000 T nm": 70.0}, "PBEsol": {"100 T nm": 3.8, "1000 T nm": 73.0}, "LAK": {"100 T nm": 3.5, "1000 T nm": 69.0}, "HSE06": {"100 T nm": 3.5, "1000 T nm": 68.0}, "r²SCAN with spin–orbit coupling": {"100 T nm": 3.5, "1000 T nm": 70.0}}, "longitudinal_mean": {"r²SCAN": {"100 T nm": 1.3, "1000 T nm": 16.0}, "PBEsol": {"100 T nm": 1.5, "1000 T nm": 18.0}, "LAK": {"100 T nm": 1.2, "1000 T nm": 15.0}, "HSE06": {"100 T nm": 1.3, "1000 T nm": 15.0}, "r²SCAN with spin–orbit coupling": {"100 T nm": 1.2, "1000 T nm": 15.0}}, "in_r²SCAN_at_100_T_nm": {"field along x": {"current along x": 1.2, "current along y": 2.4, "current along z": 4.3}, "field along y": {"current along x": 2.4, "current along y": 1.2, "current along z": 4.3}, "field along z": {"current along x": 4.0, "current along y": 4.0, "current along z": 1.4}}}, "Fermi_surface": {"r²SCAN": {"rho_lambda_1e-16_ohm_m2": {"along a": 27.3, "along c": 58.0, "mean": 33.1}, "mean_speed_1e5_m_s": 6.52, "ballistic_conductance_1e15_S_m2": {"(001)": 0.131, "(100)": 0.248, "(110)": 0.248, "(101)": 0.248, "(111)": 0.248}}, "PBEsol": {"rho_lambda_1e-16_ohm_m2": {"along a": 27.1, "along c": 53.6, "mean": 32.5}, "mean_speed_1e5_m_s": 5.78, "ballistic_conductance_1e15_S_m2": {"(001)": 0.141, "(100)": 0.252, "(110)": 0.25, "(101)": 0.253, "(111)": 0.25}}, "LAK": {"rho_lambda_1e-16_ohm_m2": {"along a": 27.2, "along c": 58.1, "mean": 33.0}, "mean_speed_1e5_m_s": 6.79, "ballistic_conductance_1e15_S_m2": {"(001)": 0.129, "(100)": 0.248, "(110)": 0.249, "(101)": 0.248, "(111)": 0.249}}, "HSE06": {"rho_lambda_1e-16_ohm_m2": {"along a": 27.0, "along c": 56.6, "mean": 32.7}, "mean_speed_1e5_m_s": 7.41, "ballistic_conductance_1e15_S_m2": {"(001)": 0.132, "(100)": 0.25, "(110)": 0.25, "(101)": 0.251, "(111)": 0.25}}, "r²SCAN with spin–orbit coupling": {"rho_lambda_1e-16_ohm_m2": {"along a": 27.3, "along c": 58.1, "mean": 33.2}, "mean_speed_1e5_m_s": 6.5, "ballistic_conductance_1e15_S_m2": {"(001)": 0.13, "(100)": 0.247, "(110)": 0.248, "(101)": 0.248, "(111)": 0.248}}}, "at_0_K": {"Hall_coefficient_1e-10_m3_C": {"r²SCAN": {"equal_mean_free_paths": {"field along a": -2.82, "field along c": -2.58, "mean": -2.74}, "equal_relaxation_times": {"field along a": -3.93, "field along c": -4.12, "mean": -4.0}}}, "largest_change_of_a_component_with_finer_meshes_and_sheets_in_r²SCAN": {"equal_mean_free_paths": {"1e-10_m3_C": 0.013, "percent_of_the_largest_component": 0.5}, "equal_relaxation_times": {"1e-10_m3_C": 0.015, "percent_of_the_largest_component": 0.4}}}, "copper_calculated_likewise": {"Hall_coefficient_at_295_K_1e-10_m3_C": {"with_the_phonons'_scattering": {"r²SCAN": -0.399, "PBEsol": -0.389, "RPBE": -0.477}, "equal_mean_free_paths": {"r²SCAN": -0.357, "PBEsol": -0.358, "LAK": -0.35, "HSE06": -0.375}, "equal_relaxation_times": {"r²SCAN": -0.452, "PBEsol": -0.453, "LAK": -0.444, "HSE06": -0.472}}, "transverse_magnetoresistance_at_100_T_nm_percent": {"r²SCAN": 0.027, "PBEsol": 0.027, "LAK": 0.027, "HSE06": 0.028}}, "structure_in_r²SCAN": {"conventional_cell": {"lengths_A": [4.3316, 4.3316, 36.938], "angles_deg": [90.0, 90.0, 90.0]}, "primitive_vectors_A": [[-2.1658, 2.1658, 18.469], [2.1658, -2.1658, 18.469], [2.1658, 2.1658, -18.469]], "fractional_sites": [["La", 0.4232, 0.4232, 0.0], ["La", 0.1732, 0.6732, 0.5], ["La", 0.3268, 0.8268, 0.5], ["La", 0.5768, 0.5768, 0.0], ["Mg", 0.25, 0.25, 0.0], ["Mg", 0.0, 0.5, 0.5], ["Mg", 0.5, 0.0, 0.5], ["Mg", 0.75, 0.75, 0.0], ["Si", 0.8891, 0.8891, 0.0], ["Si", 0.6391, 0.1391, 0.5], ["Si", 0.8609, 0.3609, 0.5], ["Si", 0.1109, 0.1109, 0.0], ["Si", 0.9521, 0.9521, 0.0], ["Si", 0.7021, 0.2021, 0.5], ["Si", 0.7979, 0.2979, 0.5], ["Si", 0.0479, 0.0479, 0.0]]}, "notes_on_the_results": {"doubts": ["In r²SCAN its bands' parts of the mean Hall coefficient for equal paths nearly cancel, so unequal scattering could change even its sign.", "In r²SCAN its ρλ differs 2.1-fold between directions, so a polycrystal's Hall coefficient can lie far from this mean."]}, "run_times": ["relaxation of the crystal in our DFT code, with no result as it ran out of memory: 1,686 s on 32 vCPUs (AMD EPYC 9755).", "r²SCAN relaxation of the crystal, with a search for lower electronic states, in our DFT code (16 atoms): 156 s on one H100.", "r²SCAN Fermi sheets at 295 K, with their orbits in a magnetic field, in our DFT code, in which at least one calculation stopped for want of memory: 304 s on 16 vCPUs (AMD EPYC).", "r²SCAN Fermi sheets at 295 K, with their orbits in a magnetic field, in our DFT code (16 atoms): 106 s on 16 vCPUs (AMD EPYC).", "r²SCAN Fermi sheets at 0 K, with their orbits in a magnetic field, in our DFT code, 2 runs (16 atoms): 157 to 283 s each on 16 vCPUs (AMD EPYC, Intel Xeon).", "PBEsol Fermi sheets at 295 K, with their orbits in a magnetic field, in our DFT code, in which at least one calculation stopped for want of memory: 368 s on 16 vCPUs (AMD EPYC).", "PBEsol Fermi sheets at 295 K, with their orbits in a magnetic field, in our DFT code (16 atoms): 117 s on 16 vCPUs (AMD EPYC).", "LAK Fermi sheets at 295 K, with their orbits in a magnetic field, in our DFT code, in which at least one calculation stopped for want of memory: 332 s on 16 vCPUs (Intel Xeon).", "LAK Fermi sheets at 295 K, with their orbits in a magnetic field, in our DFT code (16 atoms): 166 s on 16 vCPUs (AMD EPYC).", "HSE06 Fermi sheets at 295 K, with their orbits in a magnetic field, in our DFT code, in which at least one calculation stopped for want of memory: 657 s on 16 vCPUs (AMD EPYC).", "HSE06 Fermi sheets at 295 K, with their orbits in a magnetic field, in our DFT code (16 atoms): 175 s on 16 vCPUs (AMD EPYC).", "r²SCAN with spin–orbit coupling Fermi sheets at 295 K, with their orbits in a magnetic field, in our DFT code, in which at least one calculation stopped for want of memory, 2 runs: 214 to 428 s each on 16 vCPUs (AMD EPYC).", "r²SCAN with spin–orbit coupling Fermi sheets at 295 K, with their orbits in a magnetic field, in our DFT code (16 atoms): 313 s on 32 vCPUs (Intel Xeon).", "r²SCAN Fermi sheets at 295 K, for the sum over their triangles, in our DFT code (16 atoms): 716 s on 16 vCPUs (AMD EPYC 9755).", "PBEsol Fermi sheets at 295 K, for the sum over their triangles, in our DFT code (16 atoms): 208 s on 16 vCPUs (Intel Xeon).", "LAK Fermi sheets at 295 K, for the sum over their triangles, in our DFT code (16 atoms): 251 s on 16 vCPUs (AMD EPYC).", "HSE06 Fermi sheets at 295 K, for the sum over their triangles, in our DFT code (16 atoms): 481 s on 16 vCPUs (AMD EPYC).", "r²SCAN with spin–orbit coupling Fermi sheets at 295 K, for the sum over their triangles, in our DFT code, in which at least one calculation stopped for want of memory: 484 s on 16 vCPUs (Intel Xeon).", "r²SCAN with spin–orbit coupling Fermi sheets at 295 K, for the sum over their triangles, in our DFT code (16 atoms): 371 s on 32 vCPUs (Intel Xeon)."]}